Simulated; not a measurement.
{"formula": "KScP2S6", "space_group": "Fdd2", "property": "relaxed structure and formation energy", "method": {"name": "r²SCAN+rVV10", "program": "dft"}, "notes": ["A learned potential took the relaxation's first steps, and DFT finished it. No distortion of lower symmetry was looked for, except any that an order of spins or orbitals brings, so the crystal may be unstable against one.", "The hull is built from a list of measured and predicted phases of these elements, in the same method. Most of those were relaxed by a learned potential and then loosely by DFT, which in a few left the potential's cell as it was.", "In our tests the cohesive energies of 22 transition metals missed by 0.4 eV per atom on average, and a compound carries its elements' errors in proportion.", "A label such as S1 counts that element's sites, in the structure's order.", "Our list of phases has no other structure of this formula, so none was compared.", "The gap in r²SCAN+rVV10 is typically 20 to 30% too narrow, by our tests."], "caution": "Some of these results are doubtful; see the notes after them.", "values": {"formation_energy_eV_per_atom": -1.04, "energy_above_hull_meV_per_atom": 0, "cohesive_energy_eV_per_atom": 4.11, "band_gap_eV": 2.98, "gap_is_direct": false, "least_direct_gap_eV": 3.01, "density_g_per_cm3": 2.06, "volume_Å3_per_atom": 27.29, "magnetic_order": "none", "dimensions_of_bonding": 3, "is_polar": true, "nearest_neighbours_Å": {"P–S": 2.02, "Sc–S": 2.57, "K–S": 3.12}, "neighbours": {"K": "6 S (2 at 3.12, 2 at 3.15 and 2 at 3.25 Å) [KS₆ octahedron, angles 78 to 107°]", "Sc": "6 S (4 at 2.57 and 2 at 2.61 Å) [ScS₆ octahedron, angles 79 to 103°]", "P": "3 S (1 at 2.02 and 2 at 2.03 Å) and 1 P at 2.27 Å", "S1": "1 P at 2.02 Å, 1 Sc at 2.61 Å (P–S–Sc 84°) and 1 K at 3.25 Å", "S2": "1 P at 2.03 Å, 1 Sc at 2.57 Å (P–S–Sc 85°) and 1 K at 3.12 Å", "S3": "1 P at 2.03 Å, 1 Sc at 2.57 Å (P–S–Sc 110°) and 1 K at 3.15 Å"}, "lowest_mixture_of_other_formulas": [{"formula": "KScP2S7", "space_group": "C2", "share_of_atoms": 0.7, "formation_energy_eV_per_atom": -0.978, "structure_is_from": "OQMD"}, {"formula": "K2ScP2S7", "space_group": "P-1", "share_of_atoms": 0.218, "formation_energy_eV_per_atom": -1.13, "structure_is_by_analogy": true}, {"formula": "Sc2S3", "space_group": "Fddd", "share_of_atoms": 0.045, "formation_energy_eV_per_atom": -2.215, "structure_is_from": "the Materials Project"}, {"formula": "P", "share_of_atoms": 0.036}], "energy_above_that_mixture_meV_per_atom": -8}, "structure": {"cell": {"a": 8.924, "b": 11.044, "c": 22.148}, "sites": [["K", "8a", 0, 0, 0], ["Sc", "8a", 0, 0, 0.3417], ["P", "16b", 0.1023, 0.439, 0.6791], ["S", "16b", 0.0097, 0.2337, 0.3601], ["S", "16b", 0.0303, 0.2668, 0.6665], ["S", "16b", 0.0482, 0.2183, 0.5104]], "relaxed_in": "r²SCAN+rVV10", "before_relaxation": {"source": "a guess, made by putting other elements into another crystal's structure, and relaxing or resizing it with learned potentials", "space_group": "Fdd2", "cell": {"a": 9.274, "b": 11.151, "c": 22.195}, "sites": [["K", "8a", 0, 0, 0], ["Sc", "8a", 0, 0, 0.3456], ["P", "16b", 0.0999, 0.4395, 0.6825], ["S", "16b", 0.0175, 0.2324, 0.3634], ["S", "16b", 0.036, 0.2674, 0.6711], ["S", "16b", 0.0559, 0.221, 0.5137]]}}, "notes_on_the_results": {"notes": ["In a separate calculation of its elastic constants at 0 K, a strain lowered the structure's energy, so it came out mechanically unstable. These values are for it undistorted.", "Through its 6 S, Sc shares edges with 2 P, and corners with 2 P. Through its 3 S, P shares an edge with 1 Sc, and a corner with 1 Sc. That count leaves out K.", "The formation energy is relative to bcc K, hcp Sc (ferromagnetic in r²SCAN+rVV10, unlike the real metal; the moments lower that metal by about 40 meV per Sc atom), black P (measured enthalpies usually start from red P or else from white P, which lies higher) and orthorhombic S₈.", "The relaxed crystal is itself among the listed phases, one built by analogy with a form of NaScP₂S₆.", "No moments survive from a start with parallel spins.", "The band gap is indirect, from a point near k = (0.39, 0.42, 0) to a point near k = (0.65, 0, 0). The least direct gap lies at a point near k = (0.5, 0.25, 0). Here k is in the reciprocal axes of the conventional cell."], "on_the_method": {"known_error": "On compounds with a large volume per atom in our tests, it missed measured formation enthalpies by 0.06 eV per atom and volumes by 1.7% on average. Its competing phases and elements may have used any of our builds. Put on one zero, their energies agreed within 0.13 meV per atom in nine of ten, but about one magnetic run in fifty ended in another state."}}, "run_times": {"relaxation_and_ground_state": ["The learned potential PET-MAD, first guess at the structure, which DFT may not use (20 atoms): 19 s on 4 vCPUs (AMD EPYC).", "r²SCAN+rVV10 single point, 2 runs (20 atoms): 12 s (25 k-points, spin-polarised) and 12 s (96 k-points) on 16 vCPUs (Intel Xeon).", "r²SCAN+rVV10 relaxation (20 atoms, 25 k-points, 7 steps): 15 s on 16 vCPUs (Intel Xeon).", "r²SCAN+rVV10 single point with band energies, 2 runs (20 atoms, 25 k-points): 11 s (bands at 29 k-points) and 13 s (bands at 30 k-points) on 16 vCPUs (Intel Xeon).", "Together these used 18 vCPU-minutes."]}}